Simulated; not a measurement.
{"material": "amorphous Ge₁₁In₁₁Te₇₈", "family": "selector and phase-change alloys", "design": {"base": "Te", "second": "In", "second_percent": 11, "third": "Ge", "third_percent": 11, "fourth": null, "fourth_percent": 0}, "nominal_atomic_percent": {"Ge": 11.0, "In": 11.0, "Te": 78.0}, "method": "One cell of this glass, which learned potentials quenched from the melt and DFT then relaxed. One cell's values scatter about the glass's. The melts were cooled under a load, which was chosen to bring six trial glasses near their measured densities. So fast a quench leaves more disorder than a real glass has, and the composition may really crystallise or unmix. VASP then calculated the cells in r²SCAN+rVV10 at one k-point, without spin. A cell counts as relaxed if no force is over 0.15 eV/Å. A learned potential proposes how the ions follow a strain or a field, and directions in which it slides are pinned. That can leave one cell's modulus a fifth too high. The moduli are Voigt's averages, an upper bound. Neighbours are counted within 0.4 Å of the sum of their covalent radii but not across four-membered rings, and their means are over the atoms. The mean bond length averages each kind of bond's median. The formation energy is from the elements' crystals and molecules, whose runs had their own cutoff and k-meshes, with no correction. The electrons' responses are plain r²SCAN's. The spectrum is of independent electrons on a finer mesh, with the empty bands raised by HSE06's shift. Tauc's line is fitted where α is 100,000 to 400,000 per cm. The index is at 1550 nm, from that spectrum alone. The index leaves out the defects' absorption, below the Tauc gap or under 0.25 eV in r²SCAN. A nearly gapless cell's index can be a fifth from the others'.", "check_against_measurements": {"summary": "Against measurements on chalcogenide films and glasses, this method's mean error, and its root-mean-square error in a change, were: density 3% low and 4% (32 cases, and 1 with no value); Young's modulus 14% low and 20% (32 cases); index 7% high and 11% (18 cases); dielectric constant κ 4% high and 24% (8 cases, and 2 with no value); Tauc gap 22% low and 29% (27 cases). Over amorphous materials of all sorts, they were 1% high and 2% for 50 bond lengths, and 1% high and 13% for 53 coordination numbers. Between like materials the Tauc gap did no better than predicting no change. There were too few cases to judge dielectric constant κ. No formation energy or thermal conductivity was compared.", "properties": {"density": {"bar": "met", "least_change_taken_as_resolved": "10%"}, "Young's modulus": {"bar": "missed, with an error in a change of 20%, against a bar of 13% and 44% for predicting no change", "least_change_taken_as_resolved": "22%"}, "refractive index": {"bar": "missed, with an error in a change of 11%, against a bar of 3.5% and 22% for predicting no change", "least_change_taken_as_resolved": "13%"}, "mean bond length": {"bar": "missed, with an error in a change of 2.7% among films, against a bar of 2% and 22% for predicting no change", "least_change_taken_as_resolved": "4%"}, "mean coordination number": {"bar": "missed, with an error in a change of 13% (15% among films), against a bar of 10% and 69% for predicting no change", "least_change_taken_as_resolved": "17%"}}, "failed": {"Tauc gap, between like materials": "an error in a change of 29%, against a bar of 9% and 24% for predicting no change"}}, "atoms_in_the_cell": {"Ge": 11, "In": 12, "Te": 80}, "density_g_per_cm3": 5.62, "youngs_modulus_gpa": 21.206, "mean_coordination": 2.68, "mean_bond_length_angstrom": 2.79, "formation_energy_ev_per_atom": -0.038, "bulk_modulus_gpa": 17.275, "shear_modulus_gpa": 8.185, "failures": [], "structure_from_the_learned_potential": {"cubic_cell_side_angstrom": 15.279, "positions_angstrom": {"Ge": [[9.603, 9.778, 14.013], [0.608, 9.937, 5.412], [9.316, 13.092, 10.757], [1.227, 3.527, 13.426], [9.55, 9.437, 1.242], [13.86, 14.49, 10.9], [14.826, 0.214, 14.47], [0.104, 12.732, 8.124], [3.547, 0.803, 14.593], [11.418, 13.578, 14.004], [8.366, 10.605, 7.899]], "In": [[9.582, 6.521, 7.821], [12.445, 7.106, 12.537], [1.502, 12.232, 12.026], [8.385, 0.456, 13.251], [6.655, 3.117, 1.677], [5.931, 8.418, 14.963], [7.136, 3.87, 8.473], [5.259, 7.896, 7.787], [5.781, 11.208, 4.977], [6.708, 0.217, 5.529], [7.846, 8.555, 11.021], [3.549, 12.225, 0.797]], "Te": [[10.931, 7.283, 1.642], [0.985, 3.971, 0.674], [12.894, 3.53, 2.298], [1.242, 12.521, 2.371], [0.667, 5.694, 12.069], [13.012, 7.083, 9.824], [1.359, 6.668, 0.071], [11.471, 5.988, 5.865], [3.087, 9.89, 12.205], [14.894, 1.734, 12.333], [11.995, 2.703, 13.028], [14.883, 7.75, 6.49], [9.371, 12.973, 8.149], [5.932, 0.723, 0.431], [2.869, 7.478, 9.19], [13.911, 7.532, 0.752], [6.116, 10.207, 9.203], [0.08, 1.288, 7.612], [1.461, 9.755, 2.938], [6.364, 2.974, 4.505], [13.127, 14.239, 2.42], [9.479, 3.14, 4.245], [6.683, 2.008, 11.619], [14.589, 14.126, 6.058], [9.645, 7.334, 13.131], [1.443, 0.656, 0.966], [14.653, 12.999, 13.766], [3.249, 9.56, 14.994], [3.772, 13.651, 13.601], [13.867, 9.273, 13.654], [1.874, 6.34, 3.345], [8.874, 14.172, 4.329], [5.961, 5.756, 14.103], [11.379, 8.333, 4.388], [1.835, 5.974, 6.166], [4.072, 9.034, 5.475], [4.297, 3.388, 8.809], [12.475, 0.749, 0.299], [3.731, 1.46, 6.922], [10.631, 15.255, 11.359], [6.794, 13.23, 11.57], [4.596, 4.962, 1.147], [14.12, 5.629, 3.678], [10.529, 1.957, 6.503], [1.943, 11.0, 7.41], [4.699, 6.977, 3.274], [13.171, 1.716, 4.379], [4.531, 14.831, 3.253], [12.536, 11.879, 0.895], [3.577, 2.652, 12.755], [8.169, 1.257, 7.866], [10.454, 11.375, 2.71], [0.473, 4.195, 9.703], [7.134, 10.329, 13.259], [14.747, 10.29, 10.86], [13.155, 12.121, 9.522], [9.584, 4.616, 9.863], [7.144, 8.884, 2.147], [3.097, 13.386, 5.176], [1.313, 14.218, 9.948], [8.974, 13.817, 15.17], [5.371, 13.27, 6.915], [5.686, 15.262, 10.025], [9.283, 0.858, 2.466], [3.89, 6.269, 11.477], [9.198, 4.07, 0.943], [5.925, 12.462, 2.378], [3.439, 2.699, 4.475], [13.754, 11.422, 4.936], [10.846, 11.357, 12.197], [12.932, 0.949, 8.941], [12.892, 5.076, 14.475], [6.631, 6.005, 10.871], [15.029, 3.606, 5.625], [9.188, 3.356, 13.563], [12.926, 4.318, 9.519], [10.059, 9.015, 9.134], [7.06, 6.098, 6.591], [12.36, 9.902, 6.806], [8.325, 10.107, 5.389]]}}, "structure_relaxed_by_dft": {"cubic_cell_side_angstrom": 15.41, "positions_angstrom": {"Ge": [[9.594, 9.884, 14.14], [0.459, 10.003, 5.459], [9.368, 13.181, 10.953], [1.259, 3.417, 13.479], [9.633, 9.469, 1.233], [13.916, 14.537, 10.961], [15.084, 0.086, 14.621], [0.121, 12.867, 8.1], [3.683, 0.767, 14.741], [11.544, 13.606, 14.141], [8.431, 10.776, 7.989]], "In": [[9.695, 6.65, 7.855], [12.49, 7.15, 12.636], [1.231, 12.017, 11.956], [8.434, 0.412, 13.536], [6.697, 3.201, 1.788], [5.826, 8.555, 15.106], [7.174, 3.973, 8.492], [5.343, 8.008, 7.95], [5.795, 11.405, 5.145], [6.879, 0.159, 5.516], [7.945, 8.626, 11.135], [3.699, 12.281, 0.821]], "Te": [[11.118, 7.37, 1.462], [1.053, 4.045, 0.579], [13.209, 3.247, 2.075], [1.451, 12.632, 2.574], [0.709, 5.578, 12.072], [12.958, 7.077, 9.889], [1.44, 6.736, 0.015], [11.603, 6.125, 5.886], [3.075, 9.832, 12.102], [15.019, 1.576, 12.437], [12.099, 2.712, 13.302], [14.795, 7.806, 6.43], [9.502, 13.106, 8.349], [6.083, 0.803, 0.447], [2.915, 7.797, 9.433], [14.163, 7.664, 0.68], [6.193, 10.364, 9.31], [0.012, 1.326, 7.731], [1.491, 9.802, 3.052], [6.441, 2.965, 4.627], [13.269, 14.258, 2.479], [9.7, 3.337, 4.218], [6.811, 1.984, 11.806], [14.813, 14.434, 6.141], [9.695, 7.411, 13.278], [1.564, 0.791, 0.945], [15.077, 12.906, 14.232], [3.2, 9.721, 15.04], [3.791, 13.746, 13.81], [13.987, 9.288, 13.748], [1.86, 6.492, 3.362], [9.168, 14.453, 4.336], [5.898, 5.862, 14.284], [11.406, 8.445, 4.32], [1.675, 6.175, 6.183], [4.118, 9.159, 5.631], [4.338, 3.651, 8.906], [12.684, 0.589, 0.363], [3.726, 1.598, 7.177], [10.602, 15.395, 11.477], [6.815, 13.33, 11.71], [4.608, 5.072, 1.236], [14.182, 5.481, 3.512], [10.537, 2.166, 6.553], [1.93, 11.091, 7.373], [4.697, 7.159, 3.398], [13.298, 1.594, 4.31], [4.737, 14.83, 3.168], [12.617, 11.899, 0.795], [3.645, 2.584, 12.862], [8.241, 1.352, 7.905], [10.552, 11.436, 2.651], [0.276, 4.146, 9.77], [7.121, 10.404, 13.355], [14.724, 10.2, 10.727], [13.281, 12.136, 9.357], [9.571, 4.798, 9.969], [7.19, 8.951, 2.123], [3.137, 13.37, 4.974], [1.236, 14.238, 10.08], [9.114, 13.806, 15.329], [5.466, 13.542, 7.015], [5.92, 15.382, 10.1], [9.466, 1.038, 2.498], [3.913, 6.433, 11.702], [9.128, 4.419, 1.013], [6.108, 12.423, 2.402], [3.564, 2.699, 4.656], [13.831, 11.587, 5.022], [10.924, 11.372, 12.34], [12.999, 0.889, 9.092], [13.1, 5.101, 14.521], [6.642, 6.122, 10.959], [15.088, 3.593, 5.563], [9.306, 3.272, 13.897], [12.773, 4.319, 9.679], [10.112, 9.155, 9.209], [7.143, 6.252, 6.633], [12.252, 9.995, 6.693], [8.393, 10.344, 5.467]]}}, "run_times": ["melt and quench on a learned NEP in LAMMPS, and an anneal on PET-MAD-S 1.6, 6 runs (97 to 103 atoms): 732 to 1,036 s each on 4 vCPUs (AMD EPYC, Intel Xeon).", "r²SCAN+rVV10 relaxation in VASP, 6 runs (97 to 103 atoms): 687 to 2,102 s each on 16 vCPUs (AMD EPYC, Intel Xeon).", "r²SCAN response to a field in VASP, 3 runs (97 to 102 atoms): 2,881 to 6,570 s each on 16 vCPUs (AMD EPYC).", "r²SCAN+rVV10 force constants in VASP, 2 runs (97 to 102 atoms): 888 to 900 s each on 16 vCPUs (AMD EPYC, Intel Xeon).", "r²SCAN+rVV10 elastic constants in VASP, 5 runs (97 to 103 atoms): 938 to 1,546 s each on 16 vCPUs (AMD EPYC, Intel Xeon).", "HSE06 levels in VASP, 4 runs (97 to 103 atoms): 178 to 271 s each on 16 vCPUs (AMD EPYC, Intel Xeon).", "r²SCAN optical spectrum in VASP, 4 runs (97 to 103 atoms): 504 to 1,218 s each on 16 vCPUs (AMD EPYC).", "r²SCAN response to a field in VASP, with no result: 154 s on 16 vCPUs (AMD EPYC).", "r²SCAN+rVV10 elastic constants in VASP, with no result: 998 s on 16 vCPUs (Intel Xeon)."]}